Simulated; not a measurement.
{"formula": "LaCe3Sm2N6", "space_group": "C2/m", "property": "relaxed structure and formation energy", "method": {"name": "r²SCAN", "program": "our DFT code", "known_error": "On compounds of trivalent lanthanides with 4f in the core in our tests, it missed measured volumes by 1.5% and five formation enthalpies by 0.1 eV per atom on average. Its competing phases and elements may have used any of our builds. Put on one zero, their energies agreed within 0.13 meV per atom in nine of ten, but about one magnetic run in fifty ended in another state."}, "notes": ["A learned potential took the relaxation's first steps, and DFT finished it. No distortion of lower symmetry was looked for, except any that an order of spins or orbitals brings, so the crystal may be unstable against one.", "The hull is built from a list of measured and predicted phases of these elements, in the same method. Most of those were relaxed by a learned potential and then loosely by DFT, which in a few left the potential's cell as it was.", "The states at the Fermi level are averaged over about 0.1 eV.", "A label such as Ce1 counts that element's sites, in the structure's order.", "The formation energy is relative to double hcp La, fcc Ce, rhombohedral Sm and N₂ molecules.", "Our list of phases has no other structure of this formula, so none was compared.", "Sm is calculated as trivalent, with its 4f electrons held in the core, so their moment and levels are left out. Its PAW file is pslibrary's, regenerated with an added f projector that was set by agreement with VASP.", "Holding 4f in the core leaves false steps in formation energy from one lanthanide to the next. The energy above the hull mostly cancels these steps. r²SCAN leaves the 4f electron of trivalent Ce at the Fermi level, which can make an insulator a metal. A partly filled 4f shell has several states in r²SCAN, and a calculation can end in one that is up to 0.1 eV per atom above the lowest. A frozen 4f shell overstates the lanthanides' contraction.", "r²SCAN can give a metal moments that are too large, or that the real one lacks, and can choose the wrong order.", "The moment on Ce is the spin alone, without the orbital moment, which opposes the spin and is usually larger."], "caution": "Some of these results are doubtful; see the notes after them.", "values": {"formation_energy_eV_per_atom": -1.691, "energy_above_hull_meV_per_atom": 5, "band_gap_eV": 0.0, "states_at_fermi_level_per_eV_per_atom": 0.54, "unenhanced_sommerfeld_coefficient_mJ_per_K2_per_mol_of_atoms": 1.26, "density_g_per_cm3": 7.89, "volume_Å3_per_atom": 16.56, "magnetic_order_without_the_4f_moments_of_Sm": "antiferromagnetic", "kind_of_order_is_decided_in_this_method": false, "net_moment_without_the_4f_moments_of_Sm_μB_per_formula_unit": 0.0, "dimensions_of_bonding": 3, "is_polar": false, "nearest_neighbours_Å": {"Ce–N": 2.47, "Sm–N": 2.55, "La–N": 2.62}, "neighbours": {"La": "6 N (2 at 2.62 and 4 at 2.63 Å), 6 Sm (4 at 3.60 and 2 at 3.61 Å) and 6 Ce at 3.61 Å [LaN₆ octahedron]", "Ce1": "6 N (2 at 2.47 and 4 at 2.54 Å), 6 Ce (2 at 3.60 and 4 at 3.61 Å), 4 Sm at 3.60 Å and 2 La at 3.61 Å [CeN₆ octahedron, angles 87 to 93°]", "Ce2": "6 N (2 at 2.47, 2 at 2.54 and 2 at 2.55 Å), 6 Ce (3 at 3.60, 2 at 3.61 and 1 at 3.63 Å), 4 Sm (2 at 3.60 and 2 at 3.61 Å) and 2 La at 3.61 Å [CeN₆ octahedron]", "Sm": "6 N (2 at 2.55 and 4 at 2.56 Å), 6 Ce (4 at 3.60 and 2 at 3.61 Å), 3 Sm (1 at 3.60 and 2 at 3.61 Å) and 3 La (2 at 3.60 and 1 at 3.61 Å) [SmN₆ octahedron]", "N1": "3 Ce (1 at 2.47 and 2 at 2.55 Å), 2 Sm at 2.55 Å and 1 La at 2.62 Å", "N2": "3 Ce (1 at 2.47 and 2 at 2.54 Å), 2 Sm at 2.56 Å and 1 La at 2.63 Å"}, "lowest_mixture_of_other_formulas": [{"formula": "CeSmN2", "space_group": "R-3m", "share_of_atoms": 0.667, "formation_energy_eV_per_atom": -1.733, "structure_is_by_analogy": true}, {"formula": "LaCeN2", "space_group": "R-3m", "share_of_atoms": 0.333, "formation_energy_eV_per_atom": -1.619, "structure_is_from": "the Materials Project"}], "energy_above_that_mixture_meV_per_atom": 5}, "structure": {"cell": {"a": 6.245, "b": 10.817, "c": 6.239, "beta": 109.45}, "sites": [["La", "2a", 0, 0, 0], ["Ce", "2d", 0, 0.5, 0.5], ["Ce", "4h", 0, 0.1676, 0.5], ["Sm", "4g", 0, 0.3335, 0], ["N", "4i", 0.2564, 0, 0.7419], ["N", "8j", 0.2424, 0.329, 0.7405]], "relaxed_in": "r²SCAN", "before_relaxation": {"source": "a calculated one from the Alexandria database", "space_group": "C2/m", "cell": {"a": 6.239, "b": 10.804, "c": 6.227, "beta": 109.5}, "sites": [["La", "2a", 0, 0, 0], ["Ce", "2d", 0, 0.5, 0.5], ["Ce", "4h", 0, 0.1673, 0.5], ["Sm", "4g", 0, 0.3334, 0], ["N", "4i", 0.2535, 0, 0.7364], ["N", "8j", 0.2411, 0.3294, 0.7354]]}}, "notes_on_the_results": {"notes": ["Through its 6 N, La shares edges with 6 Ce and 6 Sm, and corners with 6 Ce. Through its 6 N, each Ce shares edges with 2 La, 6 Ce and 4 Sm, and corners with 2 La and 4 Sm. Through its 6 N, Sm shares edges with 3 La, 6 Ce and 3 Sm, and corners with 6 Ce.", "The magnetic order is undecided, since the lowest states are too close to rank with confidence."]}, "run_times": {"relaxation_and_ground_state": ["The learned potential PET-OMat, first guess at the structure, which DFT may not use (12 atoms): 13 s on 4 vCPUs (AMD EPYC).", "Our DFT code, r²SCAN single point, 2 runs (12 atoms): 25 s (60 k-points, spin-polarised) and 25 s (192 k-points, light settings) on 4 vCPUs (Intel Xeon).", "Our DFT code, r²SCAN single point, 18 runs (spin-polarised): from 8 s (12 atoms, 192 k-points, light settings) to 1.9 min (24 atoms, 256 k-points) on 16 vCPUs, summing to 12 min.", "Our DFT code, r²SCAN relaxation (12 atoms, 6×6×6 k-mesh, spin-polarised, 5 steps): 31 s on 16 vCPUs (Intel Xeon).", "Our DFT code, r²SCAN single point with band energies (24 atoms, 256 k-points, bands at 180 k-points, spin-polarised): 50 s on 16 vCPUs (AMD EPYC).", "Together these used 3.7 vCPU-hours."]}}